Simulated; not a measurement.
{"material": "amorphous SiO₂/largely crystalline HfO₂ with an oxide layer of 75% Lu and 25% Ga", "family": "dipole layers between amorphous silica and largely crystalline hafnia", "design": {"dopant": "Ga", "codopant": "Lu", "share": 75}, "added_cations_1e14_per_cm2": {"Ga": 1.81, "Lu": 5.44}, "method": "Learned potentials made this structure. NEP89 quenched the two films, and PET-MAD relaxed them, and then, with every mass set to 25 u, melted the middle of the stack at 5000 K, held it at 3200 K for 4.5 ps, cooled it to 1400 K in 9 ps and then to 100 K, and relaxed it. r²SCAN at 500 eV (PAW, Γ point, dipole correction) then relaxed it for up to 12 steps, towards 0.12 eV/Å. Atoms tagged 0 stayed where the potentials put them, and those tagged 2 moved as one body. The undoped stacks' and crystalline oxides' values were calculated beforehand in the DFT code, with the same PAW files. A threshold shift is the vacuum step of a blank, which is the same stack with a layer of HfO₂, less this stack's.", "check_against_measurements": "This method missed its check: for six elements, differences between mean shifts were 0.32 V off, where 0.25 was allowed and predicting no change gives 0.44. That supports a large change's direction, and not its size. The other quantities are unchecked. No measured shift was compared for Ga. No measured shift was compared for Lu.", "limits": "There is no silicon channel, gate metal or fixed charge, and the layer was put at the interface by hand. The potentials have no explicit long-range electrostatics. PET-MAD's energies favour large dipoles more than r²SCAN's do, so it probably exaggerates differences between layers. The slab's free faces can set its gap. The melt's height is fixed by an assumed volume for each oxide, which the added thickness mostly repeats.", "note": "This is one small glass. Its step scatters from glass to glass by 0.6 to 1.2 V, depending on the layer, so only the mean of many is a prediction. A state's shares are as the DFT code divides it among the atoms, and another division would give other shares.", "zero_of_the_shifts": "The blank only adds HfO₂ to HfO₂, which should shift nothing, yet its vacuum step lies 0.26 ± 0.05 V from that of the stack with no layer, for an unknown cause. So the zero of these shifts is unsure by about that much, and those from the blank were mostly more negative than the measured ones. This layer's mean shift is negative from the blank and positive from the stack with no layer, so the calculation doesn't show which way it moves a threshold.", "threshold_shift_of_all_cells_V": {"mean": -0.138, "standard_error": 0.07, "cells": 128, "mean_from_the_stack_with_no_layer": 0.127}, "r2SCAN": {"vacuum_step_hafnia_less_silica_eV": -1.59, "slab_gap_eV": 3.465, "highest_filled_state_shares": {"Si": 0.05, "O": 0.93, "Hf": 0.0, "Lu": 0.03, "Ga": 0.0}, "lowest_empty_state_shares": {"Si": 0.0, "O": 0.43, "Hf": 0.51, "Lu": 0.01, "Ga": 0.04}, "threshold_shift_V": 0.323, "largest_force_left_eV_per_angstrom": 0.117, "dopants": {"Ga": {"effective_coordination_number": 3.92, "oxygen_bond_angstrom": 1.868, "share_of_its_oxygens_on_Si": 0.12, "share_of_its_oxygens_on_Hf": 0.62}, "Lu": {"effective_coordination_number": 5.3, "oxygen_bond_angstrom": 2.212, "share_of_its_oxygens_on_Si": 0.5, "share_of_its_oxygens_on_Hf": 0.46}}, "Si_O_Si_bridges": 43, "oxygens_on_one_Si": 10, "O_O_bonds": 0}, "structure_from_the_learned_potentials": {"cell_angstrom": [10.5, 10.5, 29.0], "elements": "Si O Si O O O O O O Si O O Si O O O Si O O O Si O O O Si O O O O O Si O Si Si Si Si Si Si O O O O O Si Si O O O Si O O Si O Si Si O O Si O Si O O O O Si O O O O O Si O O O O Hf O O O O Hf O O Hf O Hf Hf O O O O O Hf O Hf O Hf O Hf Hf Hf O Hf O Hf O Hf O Hf O O Hf O O Hf O Hf O O O O O O Hf Hf Hf Hf O O O O Hf O O O O O O O O O Hf O O O O Lu O O Lu O Lu O Lu O Lu Ga O Ga Lu O O O O", "tags": "11010110011110111000000011111010111100011100100100101001100110111001000112222112122212121111211211121212221122211211221112111221122222221111221211111111111111111111", "positions_angstrom": [[10.032, 4.05, 12.806], [3.552, 1.312, 14.779], [9.562, 9.841, 6.554], [10.249, 7.025, 11.472], [8.583, 8.67, 5.946], [10.317, 4.921, 14.069], [2.546, 1.556, 12.013], [3.155, 3.699, 8.109], [9.185, 4.072, 5.849], [3.868, 6.494, 10.987], [3.136, 10.265, 10.3], [0.152, 9.402, 12.215], [7.831, 8.395, 9.734], [2.905, 9.26, 7.842], [3.978, 7.836, 10.023], [5.581, 3.388, 9.927], [2.841, 8.914, 9.463], [1.441, 1.63, 7.544], [7.373, 2.01, 6.028], [2.531, 6.176, 7.559], [7.741, 3.559, 6.48], [5.068, 5.57, 7.838], [2.299, 7.861, 5.618], [6.284, 1.317, 8.3], [3.561, 0.278, 11.77], [1.499, 2.924, 9.847], [9.37, 8.869, 9.833], [5.137, 0.66, 11.652], [7.598, 0.818, 12.448], [8.574, 0.166, 7.571], [6.487, 10.247, 11.863], [7.752, 3.458, 8.136], [3.017, 10.316, 14.628], [6.825, 2.612, 9.188], [5.333, 3.993, 11.452], [7.794, 2.381, 11.988], [7.122, 0.737, 7.044], [2.515, 6.272, 5.941], [0.587, 4.054, 7.564], [2.565, 8.856, 18.718], [6.652, 3.494, 12.303], [3.202, 5.434, 9.966], [2.121, 0.061, 5.64], [1.067, 1.28, 5.976], [8.82, 6.35, 11.767], [4.037, 5.784, 5.464], [10.129, 0.573, 5.641], [1.404, 8.381, 9.96], [3.575, 5.255, 8.393], [0.416, 9.106, 7.066], [5.361, 5.694, 11.233], [7.108, 8.424, 6.645], [9.204, 4.767, 11.587], [5.492, 5.781, 6.278], [1.964, 9.177, 6.515], [6.893, 9.542, 10.427], [0.595, 4.382, 19.937], [1.657, 3.068, 8.281], [7.347, 8.009, 8.204], [1.229, 2.25, 11.251], [7.73, 7.032, 10.686], [6.373, 9.893, 6.485], [3.511, 6.86, 12.509], [1.024, 3.489, 12.351], [0.078, 8.522, 10.905], [0.985, 2.749, 5.266], [1.237, 5.369, 5.393], [7.872, 2.257, 10.374], [6.233, 7.219, 6.012], [6.572, 4.59, 5.952], [0.334, 4.105, 5.964], [8.03, 6.508, 13.164], [6.924, 1.381, 17.336], [2.366, 8.244, 21.913], [0.603, 3.311, 23.728], [4.115, 7.13, 22.2], [5.86, 5.724, 21.714], [0.926, 2.427, 15.087], [1.907, 0.98, 17.719], [7.619, 0.504, 23.665], [5.835, 1.489, 19.038], [4.111, 3.315, 23.726], [0.609, 0.502, 23.671], [4.108, 1.88, 22.202], [3.779, 2.007, 20.019], [0.615, 7.128, 22.206], [9.641, 5.577, 19.553], [7.607, 3.314, 23.724], [7.627, 1.703, 20.039], [7.624, 6.85, 19.973], [0.814, 1.782, 20.076], [5.361, 6.788, 14.747], [9.357, 4.463, 23.301], [9.9, 4.001, 17.228], [5.997, 5.346, 19.512], [2.353, 0.467, 21.716], [2.413, 3.772, 19.889], [3.264, 6.836, 17.039], [7.978, 3.27, 17.522], [2.357, 4.462, 23.301], [0.769, 2.458, 16.988], [5.859, 2.995, 21.906], [4.251, 8.615, 17.644], [4.107, 5.754, 23.668], [0.605, 1.877, 22.199], [4.121, 8.563, 23.728], [9.425, 0.628, 19.57], [0.411, 7.112, 20.173], [5.86, 4.464, 23.295], [7.614, 8.563, 23.726], [5.865, 8.247, 21.905], [6.787, 6.58, 16.066], [9.166, 10.04, 14.85], [9.358, 5.723, 21.72], [3.795, 4.974, 17.219], [1.376, 10.216, 14.68], [9.368, 9.716, 23.297], [9.368, 8.245, 21.913], [5.126, 7.575, 19.378], [4.588, 10.408, 18.615], [10.197, 9.3, 17.174], [0.62, 8.56, 23.734], [6.352, 8.434, 17.211], [2.378, 0.344, 19.458], [0.683, 8.212, 18.533], [7.61, 1.879, 22.195], [5.868, 9.712, 23.296], [5.69, 5.77, 17.564], [8.461, 7.547, 15.895], [5.862, 0.471, 21.714], [7.606, 5.756, 23.673], [7.615, 7.13, 22.2], [4.111, 0.504, 23.67], [2.356, 2.991, 21.916], [9.363, 0.47, 21.71], [2.351, 5.719, 21.718], [0.456, 9.817, 19.722], [2.303, 3.699, 17.831], [0.951, 7.344, 15.264], [7.695, 4.753, 16.136], [0.609, 5.752, 23.678], [2.366, 9.713, 23.302], [9.458, 1.586, 17.767], [9.357, 2.998, 21.908], [9.058, 2.712, 13.009], [3.364, 9.81, 13.067], [3.038, 6.968, 14.709], [3.923, 5.027, 19.464], [4.057, 3.718, 12.333], [6.085, 7.12, 12.804], [8.043, 9.674, 19.015], [8.117, 9.831, 16.67], [6.284, 9.125, 12.954], [10.215, 0.586, 13.325], [3.28, 4.773, 15.302], [9.84, 5.838, 15.854], [6.819, 8.323, 19.159], [10.489, 1.318, 11.31], [0.137, 8.979, 15.367], [2.778, 3.084, 13.945], [3.602, 9.137, 15.658], [7.911, 4.471, 19.164], [5.766, 3.411, 18.488], [10.139, 6.564, 17.898]]}, "structure_after_r2SCAN": {"cell_angstrom": [10.5, 10.5, 29.0], "elements": "Si O Si O O O O O O Si O O Si O O O Si O O O Si O O O Si O O O O O Si O Si Si Si Si Si Si O O O O O Si Si O O O Si O O Si O Si Si O O Si O Si O O O O Si O O O O O Si O O O O Hf O O O O Hf O O Hf O Hf Hf O O O O O Hf O Hf O Hf O Hf Hf Hf O Hf O Hf O Hf O Hf O O Hf O O Hf O Hf O O O O O O Hf Hf Hf Hf O O O O Hf O O O O O O O O O Hf O O O O Lu O O Lu O Lu O Lu O Lu Ga O Ga Lu O O O O", "tags": "11010110011110111000000011111010111100011100100100101001100110111001000112222112122212121111211211121212221122211211221112111221122222221111221211111111111111111111", "positions_angstrom": [[10.079, 4.04, 12.671], [3.552, 1.266, 14.676], [9.562, 9.841, 6.554], [10.233, 7.065, 11.512], [8.583, 8.67, 5.946], [10.477, 4.941, 13.882], [2.504, 1.481, 11.948], [3.155, 3.699, 8.109], [9.185, 4.072, 5.849], [3.852, 6.474, 10.906], [3.144, 10.226, 10.243], [0.333, 9.441, 12.152], [7.859, 8.409, 9.716], [2.905, 9.26, 7.842], [4.022, 7.802, 9.942], [5.58, 3.383, 9.875], [2.854, 8.869, 9.429], [1.441, 1.63, 7.544], [7.373, 2.01, 6.028], [2.531, 6.176, 7.559], [7.741, 3.559, 6.48], [5.068, 5.57, 7.838], [2.299, 7.861, 5.618], [6.284, 1.317, 8.3], [3.565, 0.241, 11.7], [1.513, 2.914, 9.827], [9.403, 8.863, 9.825], [5.129, 0.663, 11.583], [7.56, 0.858, 12.433], [8.574, 0.166, 7.571], [6.486, 10.274, 11.826], [7.752, 3.458, 8.136], [3.035, 10.26, 14.526], [6.829, 2.605, 9.167], [5.344, 3.984, 11.387], [7.794, 2.398, 11.954], [7.122, 0.737, 7.044], [2.515, 6.272, 5.941], [0.587, 4.054, 7.564], [2.608, 8.775, 18.479], [6.662, 3.527, 12.255], [3.141, 5.415, 9.944], [2.121, 0.061, 5.64], [1.067, 1.28, 5.976], [8.829, 6.333, 11.727], [4.037, 5.784, 5.464], [10.129, 0.573, 5.641], [1.433, 8.296, 9.923], [3.575, 5.255, 8.393], [0.416, 9.106, 7.066], [5.34, 5.677, 11.151], [7.108, 8.424, 6.645], [9.248, 4.772, 11.464], [5.492, 5.781, 6.278], [1.964, 9.177, 6.515], [6.923, 9.557, 10.406], [0.639, 4.331, 19.653], [1.657, 3.068, 8.281], [7.347, 8.009, 8.204], [1.202, 2.173, 11.169], [7.735, 7.046, 10.673], [6.373, 9.893, 6.485], [3.446, 6.861, 12.39], [1.04, 3.431, 12.233], [0.128, 8.522, 10.886], [0.985, 2.749, 5.266], [1.237, 5.369, 5.393], [7.874, 2.251, 10.349], [6.233, 7.219, 6.012], [6.572, 4.59, 5.952], [0.334, 4.105, 5.964], [8.001, 6.407, 13.117], [6.934, 1.231, 17.038], [2.45, 8.2, 21.558], [0.687, 3.267, 23.373], [4.199, 7.087, 21.844], [5.944, 5.68, 21.359], [0.824, 2.262, 14.772], [1.92, 0.88, 17.41], [7.703, 0.46, 23.31], [5.91, 1.33, 18.772], [4.195, 3.271, 23.371], [0.693, 0.458, 23.316], [4.192, 1.836, 21.846], [3.876, 1.888, 19.678], [0.699, 7.084, 21.851], [9.684, 5.499, 19.232], [7.69, 3.27, 23.369], [7.736, 1.661, 19.699], [7.669, 6.783, 19.643], [0.94, 1.754, 19.716], [5.307, 6.748, 14.548], [9.441, 4.42, 22.946], [9.904, 3.912, 16.975], [6.014, 5.205, 19.215], [2.437, 0.424, 21.361], [2.389, 3.58, 19.517], [3.13, 6.758, 16.855], [7.976, 3.146, 17.278], [2.44, 4.419, 22.946], [0.734, 2.332, 16.692], [5.942, 2.951, 21.551], [4.26, 8.464, 17.415], [4.191, 5.711, 23.312], [0.688, 1.833, 21.844], [4.205, 8.519, 23.373], [9.46, 0.46, 19.214], [0.469, 7.054, 19.834], [5.944, 4.421, 22.94], [7.698, 8.52, 23.371], [5.949, 8.204, 21.549], [6.763, 6.454, 15.806], [9.161, 9.995, 14.639], [9.442, 5.68, 21.365], [3.723, 4.923, 16.954], [1.407, 10.144, 14.617], [9.452, 9.672, 22.942], [9.452, 8.201, 21.557], [5.09, 7.4, 19.18], [4.64, 10.249, 18.364], [10.098, 9.259, 17.006], [0.703, 8.516, 23.378], [6.326, 8.285, 17.007], [2.458, 0.247, 19.138], [0.741, 8.127, 18.213], [7.694, 1.836, 21.84], [5.951, 9.669, 22.941], [5.623, 5.66, 17.276], [8.406, 7.484, 15.694], [5.946, 0.427, 21.359], [7.69, 5.712, 23.318], [7.698, 7.087, 21.845], [4.195, 0.46, 23.314], [2.44, 2.948, 21.561], [9.447, 0.426, 21.354], [2.435, 5.675, 21.363], [0.526, 9.737, 19.44], [2.256, 3.591, 17.471], [0.904, 7.32, 15.13], [7.679, 4.648, 15.894], [0.693, 5.708, 23.323], [2.45, 9.669, 22.946], [9.472, 1.482, 17.46], [9.441, 2.954, 21.552], [9.065, 2.753, 12.949], [3.387, 9.757, 12.974], [2.971, 6.929, 14.507], [3.963, 4.791, 19.136], [4.056, 3.663, 12.223], [6.101, 7.149, 12.646], [7.936, 9.633, 18.776], [8.028, 9.715, 16.409], [6.288, 9.146, 12.915], [10.306, 0.641, 13.285], [3.229, 4.756, 15.035], [9.793, 5.776, 15.632], [6.764, 8.224, 18.935], [10.418, 1.306, 11.215], [0.1, 8.938, 15.188], [2.765, 3.026, 13.78], [3.635, 9.05, 15.493], [7.957, 4.417, 18.877], [5.914, 3.262, 18.236], [10.196, 6.489, 17.599]]}, "run_times": ["melt and quench of 2 cells with the learned potential PET-MAD, 64 runs (164 atoms): 2,304 to 6,166 s each on 4 vCPUs (AMD EPYC, Intel Xeon).", "r²SCAN relaxation, 128 runs (164 atoms): 111 to 1,505 s each on 16 vCPUs (AMD EPYC, Intel Xeon).", "HSE06 single point, 4 runs (164 atoms): 470 to 1,416 s each on 16 vCPUs (AMD EPYC, Intel Xeon)."]}